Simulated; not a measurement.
{"formula": "Ba3In2F12", "space_group": "P4/mbm", "property": "Bader charges", "method": {"name": "r²SCAN, with Bader's analysis of the density", "program": "our DFT code", "known_error": "In our tests on over 100 crystals, our DFT code's and VASP's mean charges of an element differed by 0.01 e in the median, and by about 0.3 e at most, in perchlorates, where our DFT code's match a calculation with all the electrons."}, "notes": ["A Bader charge is not an oxidation state: in a salt it's usually smaller, and in an alloy it also counts how the atoms share the space.", "Our own script averages the atoms' charges, and gives any maximum of the density on a bond between two like atoms of a non-metal or metalloid to those atoms.", "The remaining notes are on the crystal's structure and ground state.", "The gap of a halide in r²SCAN is typically 25 to 35% too narrow, by our tests."], "structure": {"cell": {"a": 9.546, "c": 5.646}, "sites": [["Ba", "2a", 0, 0, 0], ["Ba", "4h", 0.1798, 0.6798, 0.5], ["In", "4g", 0.367, 0.867, 0], ["F", "4f", 0, 0.5, 0.2222], ["F", "4g", 0.2066, 0.7066, 0], ["F", "16l", 0.0564, 0.2264, 0.2581]], "relaxed_in": "r²SCAN", "starting_structure": "a calculated one from the Materials Project"}, "values": {"mean_charges_e": {"Ba": 1.75, "In": 2.19, "F": -0.8}, "mean_basin_volumes_Å3": {"Ba": 23.0, "In": 10.7, "F": 13.7}}, "ground_state": {"method": "r²SCAN", "program": "our DFT code", "energy_above_hull_meV_per_atom": 0, "magnetic_order": "none"}, "run_times": {"this_property": ["Our DFT code, r²SCAN single point with Bader charges (34 atoms, 72 k-points): 27 s on 4 vCPUs (AMD EPYC)."]}}